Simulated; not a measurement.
{"formula": "Li4Mn3HfS8", "space_group": "R-3m", "property": "relaxed structure and formation energy", "method": {"name": "r²SCAN", "program": "dft", "known_error": "On magnetic metals in our tests, it missed measured formation enthalpies by 0.08 eV per atom and volumes by 2% on average. Its competing phases and elements may have used any of our builds. Put on one zero, their energies agreed within 0.13 meV per atom in nine of ten, but about one magnetic run in fifty ended in another state."}, "notes": ["A learned potential took the relaxation's first steps, and DFT finished it. No distortion of lower symmetry was looked for, except any that an order of spins or orbitals brings, so the crystal may be unstable against one.", "The values with spin–orbit coupling rest on a further run, with no atom moved and the spins started along c. All the others leave it out.", "The hull is built from a list of measured and predicted phases of these elements, in the same method. Most of those were relaxed by a learned potential and then loosely by DFT, which in a few left the potential's cell as it was.", "In our tests the cohesive energies of 22 transition metals missed by 0.4 eV per atom on average, and a compound carries its elements' errors in proportion.", "The states at the Fermi level are averaged over about 0.1 eV.", "A label such as Li1 counts that element's sites, in the structure's order.", "Our list of phases has no other structure of this formula, so none was compared.", "Without a U, r²SCAN can turn an insulating sulfide or selenide with moments into a metal, as r²SCAN did GaV₄S₈ in our tests, though most such metals had no gap in HSE06 either.", "r²SCAN can give a metal moments that are too large, or that the real one lacks, and can choose the wrong order."], "caution": "Some of these results are doubtful; see the notes after them.", "values": {"formation_energy_eV_per_atom": -1.346, "energy_above_hull_meV_per_atom": 28, "cohesive_energy_eV_per_atom": 4.22, "band_gap_eV": 0.0, "states_at_fermi_level_per_eV_per_atom": 0.32, "unenhanced_sommerfeld_coefficient_mJ_per_K2_per_mol_of_atoms": 0.75, "density_g_per_cm3": 3.83, "volume_Å3_per_atom": 16.99, "magnetic_order": "ferrimagnetic", "kind_of_order_is_decided_in_this_method": false, "net_moment_μB_per_formula_unit": 3.8, "formation_energy_with_spin_orbit_eV_per_atom": -1.346, "band_gap_with_spin_orbit_eV": 0.0, "states_at_fermi_level_with_spin_orbit_per_eV_per_atom": 0.32, "dimensions_of_bonding": 3, "is_polar": false, "nearest_neighbours_Å": {"Mn–S": 2.46, "Hf–S": 2.53, "Li–S": 2.61}, "neighbours": {"Li1": "6 S at 2.61 Å [LiS₆ octahedron]", "Li2": "6 S (4 at 2.61 and 2 at 2.69 Å) [LiS₆ octahedron, angles 86 to 94°]", "Mn": "6 S (2 at 2.46 and 4 at 2.54 Å) [MnS₆ octahedron]", "Hf": "6 S at 2.53 Å [HfS₆ octahedron]", "S1": "3 Mn at 2.46 Å and 3 Li at 2.69 Å", "S2": "1 Hf at 2.53 Å, 2 Mn at 2.54 Å and 3 Li at 2.61 Å"}, "shortest_distances_of_other_pairs_Å": {"Li–Li": 3.6, "Mn–Mn": 3.6, "Mn–Hf": 3.6, "Li–Mn": 3.67, "Li–Hf": 3.67}, "lowest_mixture_of_other_formulas": [{"formula": "LiMnS2", "space_group": "Pnnm", "share_of_atoms": 0.5, "formation_energy_eV_per_atom": -1.166, "structure_is_from": "our own calculations"}, {"formula": "Li2HfS3", "space_group": "C2/m", "share_of_atoms": 0.375, "formation_energy_eV_per_atom": -1.739, "structure_is_from": "Alexandria"}, {"formula": "MnS", "space_group": "F-43m", "share_of_atoms": 0.125, "formation_energy_eV_per_atom": -1.12, "structure_is_from": "the Materials Project"}], "energy_above_that_mixture_meV_per_atom": 28}, "structure": {"cell": {"a": 7.205, "c": 18.143}, "sites": [["Li", "3a", 0, 0, 0], ["Li", "9e", 0.5, 0, 0], ["Mn", "9d", 0.5, 0, 0.5], ["Hf", "3b", 0, 0, 0.5], ["S", "6c", 0, 0, 0.2391], ["S", "18h", 0.1668, 0.8332, 0.0867]], "relaxed_in": "r²SCAN", "before_relaxation": {"source": "a calculated one from the Alexandria database", "space_group": "R-3m", "cell": {"a": 7.19, "c": 18.177}, "sites": [["Li", "3a", 0, 0, 0], ["Li", "9e", 0.5, 0, 0], ["Mn", "9d", 0.5, 0, 0.5], ["Hf", "3b", 0, 0, 0.5], ["S", "6c", 0, 0, 0.2404], ["S", "18h", 0.1657, 0.8343, 0.0871]]}}, "notes_on_the_results": {"notes": ["Through its 6 S, Li1 shares edges with 6 Li and 6 Mn, and corners with 6 Hf. Through its 6 S, Li2 shares edges with 6 Li, 4 Mn and 2 Hf, and corners with 6 Mn. Through its 6 S, Mn shares edges with 6 Li, 4 Mn and 2 Hf, and corners with 6 Li. Through its 6 S, Hf shares edges with 6 Li and 6 Mn, and corners with 6 Li.", "The formation energy is relative to bcc Li, antiferromagnetic δ-Mn (lower in r²SCAN than its usual form), hcp Hf and orthorhombic S₈.", "The MnS in the mixture lies 45 meV per atom below its usual form, which is in space group Fm-3m (COD 9008675).", "The magnetic order is undecided, since most of the net moment is that of Mn spins, alone or in chains or layers, on which the other spins' couplings largely cancel, and no order was obtained that differs only in that these alternate.", "In its magnetic order, a distortion strains the crystal by up to 1.6% and shifts atoms by up to 0.10 Å, which is averaged out in the structure that is given. Before that averaging, 2/3 of Mn has 6 S (2 at 2.42, 2 at 2.47 and 2 at 2.63 Å) and 1/3 has 6 S (2 at 2.45 and 4 at 2.57 Å).", "Its Fermi level lies about 0.5 eV below a gap of about 0.5 eV, with 2 holes between them for every 16 atoms."]}, "run_times": {"relaxation_and_ground_state": ["The learned potential PET-OMat, first guess at the structure, which DFT may not use (16 atoms): 12 s on 4 vCPUs (Intel Xeon).", "r²SCAN single point, 3 runs (16 atoms, spin-polarised): from 13 s (128 k-points, light settings) to 35 s (5×5×5 k-mesh, light settings) on 4 vCPUs (Intel Xeon), summing to 65 s.", "r²SCAN single point, 11 runs (spin-polarised): from 8 s (16 atoms, 196 k-points, light settings) to 78 s (16 atoms, 810 k-points) on 16 vCPUs (Intel Xeon), summing to 5.8 min.", "r²SCAN relaxation, 2 runs (16 atoms, spin-polarised): 28 s (196 k-points, 6 steps) and 41 s (5×5×5 k-mesh, 8 steps) on 16 vCPUs (Intel Xeon).", "r²SCAN single point with band energies (16 atoms, 810 k-points, bands at 239 k-points, spin-polarised): 2.1 min on 16 vCPUs (Intel Xeon).", "r²SCAN single point with density of states (16 atoms, 4×4×4 k-mesh, 8×8×8 k-mesh for the density of states, spin-polarised): 18 s on 16 vCPUs (Intel Xeon).", "r²SCAN+SOC single point with density of states (16 atoms, 4×4×4 k-mesh, 8×8×8 k-mesh for the density of states): 94 s on 16 vCPUs (Intel Xeon).", "Together these used 3.0 vCPU-hours."]}}